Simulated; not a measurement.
{"formula": "Cs2NaNpCl6", "space_group": "I4/m", "property": "refractive index and optical absorption", "method": {"name": "r²SCAN+rVV10 by independent particles, moved to HSE06's gap, without excitons, local fields, phonons or spin–orbit coupling", "program": "dft", "known_error": "We have no test on magnets, and in our tests on 54 other crystals with direct gaps over 1.2 eV, it missed the refractive index measured below the gap by 3% on average."}, "notes": ["Spin–orbit coupling, which is left out, splits a partly filled f shell, and may change the gap and this spectrum markedly.", "The onsets share the error of HSE06's gap. We have no test on such magnets, and in our tests on four magnetic dioxides of actinides HSE06 missed the measured gap by 0.3 eV on average.", "The remaining notes are on the crystal's structure and ground state.", "A partly filled 5f shell has several states in r²SCAN, and a calculation can end in one that is up to 0.1 eV per atom above the lowest, with another gap and another ranking of the magnetic orders.", "The ground state's moments on neptunium are the spins alone, without the orbital moments that spin–orbit coupling brings. The real moments on neptunium, and their order, may be quite different, or they may vanish.", "r²SCAN puts the filled 5f levels of neptunium too high and the empty ones too low, so the real gap may be much wider than r²SCAN's, as it was by 1.5 to 2 eV in our tests of three dioxides.", "With spin–orbit coupling a gap in r²SCAN+rVV10 is usually too narrow, so it needn't be nearer the real one than the gap without.", "r²SCAN+rVV10 can choose the wrong magnetic order, or give one to a crystal that really has none."], "caution": "Some of these results are doubtful; see the notes after them.", "structure": {"cell": {"a": 7.614, "c": 10.902}, "sites": [["Cs", "4d", 0, 0.5, 0.25], ["Na", "2a", 0, 0, 0], ["Np", "2b", 0, 0, 0.5], ["Cl", "4e", 0, 0, 0.2502], ["Cl", "8h", 0.2182, 0.2806, 0]], "relaxed_in": "r²SCAN+rVV10", "starting_structure": "a calculated one from the Open Quantum Materials Database"}, "values": {"refractive_index_at_long_wavelengths": 1.65, "electronic_permittivity": 2.73, "refractive_index_at_589_nm": 1.67, "birefringence_at_long_wavelengths": 0.02, "birefringence_at_589_nm": 0.025, "abbe_number": 45, "onset_of_direct_absorption_at_1_per_μm_eV": 4.83, "onset_above_band_gap_eV": 1.08, "onset_of_direct_absorption_at_10_per_μm_eV": 5.01, "direct_absorption_at_589_nm_per_μm": 0, "efficiency_of_an_ideal_solar_cell_0.5_μm_thick_by_direct_absorption_percent": 0.1}, "ground_state": {"method": "r²SCAN+rVV10", "program": "dft", "energy_above_hull_meV_per_atom": 3, "magnetic_order": "ferromagnetic", "kind_of_order_is_decided_in_this_method": false}, "notes_on_the_results": {"notes": ["Every transition is moved up by 1.90 eV, which makes the least direct gap 3.76 eV, as in HSE06. That is also its band gap, to within 0.02 eV.", "The transition across r²SCAN+rVV10's least direct gap, at Γ, is forbidden or nearly so: its Kane energy 2|p|²/m is under 0.01 eV. No transition at that point up to 3.0 eV higher has a mean Kane energy of 1 eV.", "Direct absorption that is under 1 per μm, but can still matter in a thick piece, begins at the least direct gap of 3.76 eV.", "Some polarisation reaches 1 per μm at 3.94 eV, but from 3.95 to 4.76 eV none does, and only at 4.98 eV do they all. By axis, it is first reached at 4.83 eV across c and 4.82 eV along c. In between, the strongest absorption falls back to 0.00 per μm, at 4.42 eV.", "Up to 11 eV, the mean ε₂, smoothed by 0.1 eV, has peaks of 1.2 at 5.2 eV, 0.42 at 7.1 eV, 3.5 at 9.0 eV and 3.7 at 10.3 eV.", "The shift exceeds the gap that it corrects, so the strength of the absorption near the edge is uncertain. Where that absorption is strong, the index is uncertain too, even at long wavelengths. In a magnet one shift for all transitions is crude, and those within an ion's own shell, which colour many such crystals, are missing. Its magnetic order, with its orbitals, has less symmetry than the given structure, and so adds to any difference between polarisations. Domains, or warmth, would average that part out. With Np, spin–orbit coupling could lower the edge by anything from almost nothing to about 1.2 eV, and no value from this spectrum is corrected for that. If p, d or f levels of Np form a band edge, spin–orbit coupling mixes them, which can brighten a weak or forbidden transition, though not one that parity forbids, and can shrink the spread between polarisations. r²SCAN+rVV10 misplaces the f levels of Np, so the transitions from or to them are unreliable.", "The order of its spins splits polarisations that the given structure makes alike, so the spread of the onsets is unsure, and the birefringence may owe something to that order.", "A weaker band lies below the main absorption, and the onset at 1 per μm may be either's.", "The remaining notes are on the crystal's structure and ground state.", "The magnetic order is undecided, since the lowest states are too close to rank with confidence.", "A distortion to a lower symmetry strains the crystal by up to 0.9% and shifts atoms by up to 0.06 Å, which is averaged out in the structure that is given."]}, "run_times": {"this_property": ["HSE06 single point with band energies, 2 runs (10 atoms, 3×3×3 k-mesh, bands at 8 k-points, spin-polarised): 6.8 to 7.6 min each on 16 vCPUs (Intel Xeon).", "PBEsol+U single point, 3 runs (10 atoms, 12 k-points, spin-polarised): 15 to 73 s each on 4 vCPUs (Intel Xeon), summing to 1.9 min.", "PBEsol+U search for the lowest filling of the orbitals (10 atoms, 12 k-points, spin-polarised, light settings): 3.0 min on 4 vCPUs (Intel Xeon).", "r²SCAN+rVV10 single point with independent-particle optics, 2 runs (10 atoms, 5×5×5 k-mesh, spin-polarised): 56 s (1 k-point for the optics, 32 empty bands) and 20 min (68 empty bands, k·p interpolation between the k-points) on 16 vCPUs.", "Together these used 9.8 vCPU-hours."]}}